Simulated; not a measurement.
{"formula": "PmSmHo2N4", "space_group": "P2/m", "property": "relaxed structure and formation energy", "method": {"name": "r²SCAN", "program": "our DFT code", "known_error": "On compounds of trivalent lanthanides with 4f in the core in our tests, it missed measured volumes by 1.5% and five formation enthalpies by 0.1 eV per atom on average. Its competing phases and elements may have used any of our builds. Put on one zero, their energies agreed within 0.13 meV per atom in nine of ten, but about one magnetic run in fifty ended in another state."}, "notes": ["A learned potential took the relaxation's first steps, and DFT finished it. No distortion of lower symmetry was looked for, except any that an order of spins or orbitals brings, so the crystal may be unstable against one.", "The hull is built from a list of measured and predicted phases of these elements, in the same method. Most of those were relaxed by a learned potential and then loosely by DFT, which in a few left the potential's cell as it was.", "The density takes Pm's mass number as 145.", "A label such as Ho1 counts that element's sites, in the structure's order.", "Our list of phases has no other structure of this formula, so none was compared.", "Pm, Sm and Ho are calculated as trivalent, with their 4f electrons held in the core, so those moments and levels are left out. Their PAW files are pslibrary's, regenerated with an added f projector that was set by agreement with VASP.", "Holding 4f in the core leaves false steps in formation energy from one lanthanide to the next. The energy above the hull mostly cancels these steps. A frozen 4f shell overstates the lanthanides' contraction. In our r²SCAN tests against measured cells, insulators' volumes were typically 2% too large with Pr or Nd and 1 to 2% too small with Dy to Tm, against 0.5% too large with Y, La or Lu. Sm's empty 4f level may really lie below the conduction band, and narrow the gap.", "Promethium has no stable isotope, so this crystal is radioactive."], "caution": "Some of these results are doubtful; see the notes after them.", "structure": {"cell": {"a": 6.08, "b": 3.51, "c": 6.086, "beta": 109.45}, "sites": [["Pm", "1a", 0, 0, 0], ["Sm", "1e", 0.5, 0.5, 0], ["Ho", "1f", 0, 0.5, 0.5], ["Ho", "1g", 0.5, 0, 0.5], ["N", "2m", 0.2478, 0, 0.7406], ["N", "2n", 0.2543, 0.5, 0.2602]], "relaxed_in": "r²SCAN", "before_relaxation": {"source": "a calculated one from the Alexandria database", "space_group": "P2/m", "cell": {"a": 6.104, "b": 3.526, "c": 6.109, "beta": 109.42}, "sites": [["Pm", "1a", 0, 0, 0], ["Sm", "1e", 0.5, 0.5, 0], ["Ho", "1f", 0, 0.5, 0.5], ["Ho", "1g", 0.5, 0, 0.5], ["N", "2m", 0.2477, 0, 0.7411], ["N", "2n", 0.2539, 0.5, 0.2595]]}}, "values": {"formation_energy_eV_per_atom": -1.856, "energy_above_hull_meV_per_atom": 19, "band_gap_eV": 0.24, "gap_is_direct": true, "least_direct_gap_eV": 0.24, "density_g_per_cm3": 9.24, "volume_Å3_per_atom": 15.31, "magnetic_order_without_4f_moments": "none", "dimensions_of_bonding": 3, "is_polar": false, "nearest_neighbours_Å": {"Ho–N": 2.45, "Sm–N": 2.51, "Pm–N": 2.52}, "neighbours": {"Pm": "6 N at 2.52 Å, 2 Pm at 3.51 Å, 4 Sm at 3.51 Å and 6 Ho at 3.51 Å [PmN₆ octahedron]", "Sm": "6 N at 2.51 Å, 2 Sm at 3.51 Å, 4 Pm at 3.51 Å and 6 Ho at 3.51 Å [SmN₆ octahedron]", "Ho1": "6 N at 2.45 Å, 6 Ho at 3.51 Å, 2 Sm at 3.51 Å and 4 Pm at 3.51 Å [HoN₆ octahedron]", "Ho2": "6 N at 2.45 Å, 6 Ho at 3.51 Å, 2 Pm at 3.51 Å and 4 Sm at 3.51 Å [HoN₆ octahedron]", "N1": "3 Ho at 2.45 Å, 2 Sm at 2.51 Å and 1 Pm at 2.52 Å", "N2": "3 Ho at 2.45 Å, 1 Sm at 2.51 Å and 2 Pm at 2.52 Å"}, "lowest_mixture_of_other_formulas": [{"formula": "HoN", "space_group": "Fm-3m", "share_of_atoms": 0.5, "formation_energy_eV_per_atom": -2.043, "structure_is_from": "the Materials Project"}, {"formula": "PmN", "space_group": "Fm-3m", "share_of_atoms": 0.25, "formation_energy_eV_per_atom": -1.671, "structure_is_from": "the Materials Project"}, {"formula": "SmN", "space_group": "Fm-3m", "share_of_atoms": 0.25, "formation_energy_eV_per_atom": -1.745, "structure_is_from": "the Materials Project"}], "energy_above_that_mixture_meV_per_atom": 19}, "notes_on_the_results": {"notes": ["With a gap as narrow as this crystal's, r²SCAN can put the wrong valley lowest, as it does in Ge.", "Through its 6 N, Pm shares edges with 2 Pm, 4 Sm and 6 Ho, and corners with 6 Ho. Through its 6 N, Sm shares edges with 4 Pm, 2 Sm and 6 Ho, and corners with 6 Ho. Through its 6 N, Ho1 shares edges with 4 Pm, 2 Sm and 6 Ho, and corners with 6 Sm. Through its 6 N, Ho2 shares edges with 2 Pm, 4 Sm and 6 Ho, and corners with 6 Pm.", "The formation energy is relative to double hcp Pm, rhombohedral Sm, hcp Ho (taken without spin, though weak 5d moments would lower that metal by about 20 meV per atom in r²SCAN with 4f frozen) and N₂ molecules.", "No moments survive from a start with parallel spins.", "The band gap is direct, at Γ. The conduction bands are as low at the zone-boundary point k = (0.5, 0.5, −0.5), to within 0.01 eV. Here k is in the reciprocal axes of the conventional cell.", "In r²SCAN, a gap as narrow as this crystal's is often half the real one, or less."]}, "run_times": {"relaxation_and_ground_state": ["The learned potential PET-OMat, first guess at the structure, which DFT may not use (8 atoms): 9 s on 4 vCPUs (AMD EPYC).", "Our DFT code, r²SCAN single point, 5 runs (8 atoms): from 9 s (80 k-points, spin-polarised) to 15 s (324 k-points) on 4 vCPUs, summing to 62 s.", "Our DFT code, r²SCAN relaxation (8 atoms, 144 k-points, 8 steps): 30 s on 4 vCPUs (AMD EPYC).", "Our DFT code, r²SCAN single point with band energies (8 atoms, 200 k-points, bands at 311 k-points): 6 s on 16 vCPUs (Intel Xeon).", "Our DFT code, r²SCAN single point with band energies, 2 runs (8 atoms, 200 k-points): 14 s (bands at 23 k-points) and 17 s (bands at 5 k-points) on 4 vCPUs.", "Together these used 10 vCPU-minutes."]}}